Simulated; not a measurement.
{"formula": "BaPb3Br4F4", "space_group": "P4mm", "property": "refractive index and optical absorption", "method": {"name": "r²SCAN by independent particles, moved to HSE06's gap, without excitons, local fields, phonons or spin–orbit coupling", "program": "dft", "known_error": "In our tests on 54 crystals with direct gaps over 1.2 eV, it missed the refractive index measured below the gap by 3% on average, while Abbe numbers were about a quarter too high, and absorption near the edge was often only half the measured."}, "notes": ["If p, d or f levels of Pb form a band edge, spin–orbit coupling mixes them, which can brighten a weak or forbidden transition, though not one that parity forbids, and can shrink the spread between polarisations.", "The onsets share the error of HSE06's gap. In our tests on ten halides of Tl or Pb, HSE06 without spin–orbit coupling missed the measured gap by 0.3 eV on average, either way.", "In our tests on five halides of Tl or Pb, HSE06's gap with the coupling was 0.4 to 1.0 eV narrower than the measured one.", "The remaining notes are on the crystal's structure and ground state.", "Without spin–orbit coupling, the gap in r²SCAN of a halide of Tl or Pb is typically about 10% too narrow.", "With spin–orbit coupling a gap in r²SCAN is usually too narrow, so it needn't be nearer the real one than the gap without."], "caution": "Some of these results are doubtful; see the notes after them.", "values": {"refractive_index_at_long_wavelengths": 2.08, "electronic_permittivity": 4.32, "refractive_index_at_589_nm": 2.15, "refractive_index_at_589_nm_by_polarisation": {"across c": 2.19, "along c": 2.07}, "birefringence_at_long_wavelengths": 0.104, "birefringence_at_589_nm": 0.12, "abbe_number": 22, "onset_of_direct_absorption_at_1_per_μm_eV": 4.71, "onset_above_band_gap_eV": 0.8, "onset_of_direct_absorption_at_10_per_μm_eV": 4.87, "direct_absorption_at_589_nm_per_μm": 0, "efficiency_of_an_ideal_solar_cell_0.5_μm_thick_by_direct_absorption_percent": 0.0}, "structure": {"cell": {"a": 4.278, "c": 15.17}, "sites": [["Ba", "1a", 0, 0, 0], ["Pb", "1a", 0, 0, 0.4976], ["Pb", "1b", 0.5, 0.5, 0.1954], ["Pb", "1b", 0.5, 0.5, 0.684], ["Br", "1a", 0, 0, 0.2722], ["Br", "1a", 0, 0, 0.7608], ["Br", "1b", 0.5, 0.5, 0.421], ["Br", "1b", 0.5, 0.5, 0.9125], ["F", "2c", 0.5, 0, 0.101], ["F", "2c", 0.5, 0, 0.5908]], "relaxed_in": "r²SCAN", "starting_structure": "a calculated one, made by putting other elements into a structure from the Materials Project or the Crystallography Open Database and relaxing it with the learned potential PET-OMat"}, "ground_state": {"method": "r²SCAN", "program": "dft", "energy_above_hull_meV_per_atom": 12, "magnetic_order": "none"}, "notes_on_the_results": {"notes": ["Every transition is moved up by 0.56 eV, which makes the least direct gap 3.91 eV, as in HSE06. That is also its band gap.", "The transition across r²SCAN's least direct gap, at Γ, is weak: its Kane energy 2|p|²/m is 0.23 eV, as a mean over polarisations (0.00 across c and 0.70 along c). The first transition at that point whose mean Kane energy is 1 eV or more lies 0.91 eV higher.", "Direct absorption that is under 1 per μm, but can still matter in a thick piece, begins at the least direct gap of 3.91 eV.", "Some polarisation reaches 1 per μm at 4.31 eV, and at 4.80 eV all of them do, a spread of 0.50 eV. By axis, it is first reached at 4.80 eV across c and 4.31 eV along c. In between, the strongest absorption falls back to 1.0 per μm, at 4.48 eV.", "Up to 11 eV, the mean ε₂, smoothed by 0.1 eV, has a peak of 8.3 at 5.8 eV.", "Spin–orbit coupling, which is left out, narrows the least direct gap by 0.38 eV, and may move the onsets by as much."]}, "run_times": {"this_property": ["HSE06 single point with band energies (12 atoms, 18 k-points, bands at 4 k-points): 17 s on 16 vCPUs (Intel Xeon).", "r²SCAN single point with independent-particle optics (12 atoms, 64 k-points, 16-point k-mesh for the optics, 111 bands, k·p interpolation between the k-points): 33 s on 4 vCPUs (Intel Xeon).", "r²SCAN single point with independent-particle optics (12 atoms, 64 k-points, 1 k-point for the optics, 29 empty bands): 14 s on 4 vCPUs (Intel Xeon).", "Together these used 7.7 vCPU-minutes."]}}